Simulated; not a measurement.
{"formula": "BaMnPoO6", "space_group": "P312", "property": "refractive index and optical absorption", "method": {"name": "r²SCAN by independent particles, moved to HSE06's gap, without excitons, local fields, phonons or spin–orbit coupling", "program": "dft", "known_error": "We have no test on magnets, and in our tests on 54 other crystals with direct gaps over 1.2 eV, it missed the refractive index measured below the gap by 3% on average."}, "notes": ["In a magnet one shift for all transitions is crude, and those within an ion's own shell, which colour many such crystals, are missing. If p, d or f levels of Po form a band edge, spin–orbit coupling mixes them, which can brighten a weak or forbidden transition, though not one that parity forbids, and can shrink the spread between polarisations.", "The onsets share the error of HSE06's gap. In our tests on 44 magnetic insulators of 3d metals, HSE06 missed the measured gap, mostly an edge of absorption, by 0.7 eV on average, and was usually too wide.", "The remaining notes are on the crystal's structure and ground state.", "Nearly all the compounds of Po from which the hull is built are copies of like elements' compounds, so a missing competing phase is likelier than usual.", "r²SCAN can choose the wrong magnetic order, or give one to a crystal that really has none."], "caution": "Some of these results are doubtful; see the notes after them.", "structure": {"cell": {"a": 5.254, "c": 5.813}, "sites": [["Ba", "1a", 0, 0, 0], ["Mn", "1d", "1/3", "2/3", 0.5], ["Po", "1f", "2/3", "1/3", 0.5], ["O", "6l", 0.0211, 0.3944, 0.6916]], "relaxed_in": "r²SCAN", "starting_structure": "a guess, made by putting other elements into another crystal's structure, with its cell estimated from like compounds, by learned potentials and a fit to DFT's volumes"}, "values": {"refractive_index_at_long_wavelengths": 2.11, "electronic_permittivity": 4.44, "refractive_index_at_589_nm": 2.2, "refractive_index_at_589_nm_by_polarisation": {"across c": 2.27, "along c": 2.06}, "birefringence_at_long_wavelengths": 0.17, "birefringence_at_589_nm": 0.214, "abbe_number": 14, "onset_of_direct_absorption_at_1_per_μm_eV": 3.17, "onset_above_band_gap_eV": 0.13, "onset_of_direct_absorption_at_10_per_μm_eV": 3.69, "direct_absorption_at_589_nm_per_μm": 0, "efficiency_of_an_ideal_solar_cell_0.5_μm_thick_by_direct_absorption_percent": 2.9}, "ground_state": {"method": "r²SCAN", "program": "dft", "energy_above_hull_meV_per_atom": 47, "magnetic_order": "antiferromagnetic"}, "notes_on_the_results": {"notes": ["Every transition is moved up by 1.28 eV, which makes the least direct gap 3.10 eV, as in HSE06. The band gap in HSE06 is 3.04 eV, and without phonons nothing is absorbed between the two.", "The transition across r²SCAN's least direct gap is weak: its Kane energy 2|p|²/m is 0.05 eV, as a mean over polarisations (0.08 across c and 0.00 along c). The first transition at that point whose mean Kane energy is 1 eV or more lies 2.16 eV higher.", "Some polarisation reaches 1 per μm at 3.12 eV, and at 3.56 eV all of them do, a spread of 0.44 eV. By axis, it is first reached at 3.15 eV across c and 3.56 eV along c.", "Up to 10 eV, the mean ε₂, smoothed by 0.1 eV, has peaks of 5.0 at 4.8 eV, 4.6 at 5.8 eV, 4.2 at 7.0 eV and 3.6 at 8.7 eV.", "Sunlight (AM1.5G) offers 1.6 mA/cm² above the band gap of 3.04 eV, of which a film 500 nm thick on a mirror, with no reflection at its front, absorbs 1.2 by direct transitions. With only the radiative loss of a perfect absorber with that gap, a film's efficiency would be 2.9%.", "The order of its spins splits polarisations that the given structure makes alike, so the spread of the onsets is unsure, and the birefringence may owe something to that order.", "The remaining notes are on the crystal's structure and ground state.", "A non-collinear magnetic order, of which none was calculated, is likely to be lower.", "Without a U, the gap in r²SCAN of a compound with moments on an open d shell can be several times too narrow."]}, "run_times": {"this_property": ["HSE06 single point with band energies (18 atoms, 32 k-points, bands at 1 k-point, spin-polarised): 82 s on 16 vCPUs (Intel Xeon).", "r²SCAN single point with independent-particle optics, 2 runs (18 atoms, 192 k-points, spin-polarised): 60 s (1 k-point for the optics, 47 empty bands) and 35 min (78 empty bands, k·p interpolation between the k-points) on 16 vCPUs (Intel Xeon).", "Together these used 9.9 vCPU-hours."]}}